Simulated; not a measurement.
{"formula": "InTaO4", "space_group": "P2/c", "property": "core-level shift in X-ray photoemission", "of": {"line": "O 1s", "reference": "IrO₂, in space group 136"}, "method": {"name": "r²SCAN without spin–orbit coupling, with a core electron taken out of one atom in a supercell of 48 atoms, and the valence electrons relaxed (ΔSCF). Our own script subtracts the reference crystal's result", "program": "VASP 6.6.1, with our DFT code and pydefect 0.10.1 for a charged supercell's images", "known_error": "In our tests on 16 lines of oxides with a gap, 11 shifts were 0.4 to 1.5 eV above the measured ones, by 1.1 on average, and the others, which were Ti's and those of the narrow-gap Bi₂O₂Se, were up to 0.8 below them."}, "notes": ["The hole leaves the supercell charged. The screening part includes a correction of +0.55 eV for its periodic images, with the electrons' permittivity of 4.3 to 4.7 that our DFT code gives in r²SCAN.", "Counted from the valence band's top, as the known error's measurements of such crystals are too, a shift tells as much of that top as of the atom's charge. Counted from the Fermi level, as most spectra are, the line would lie higher by up to that top's real distance from the conduction band. The top is r²SCAN's, whose error differs between kinds of state, so a small shift between two crystals with unlike tops may be the functional's.", "The sites of O are numbered as the structure lists them, and a value without a site is the mean over its atoms.", "A positive shift is a higher binding energy than the reference's. The initial-state part is from the level's depth in the ground state, and the screening part is positive where the hole is screened less well than in the reference. Satellites, vibrations and surfaces are left out.", "The level's depth is from the crystal's own cell, and the screening part from two runs of the supercell with the same settings, with the hole and without. There the hole's atom is a species of its own, and the others may have softer PAW files.", "The reference was calculated at its measured structure.", "The remaining notes are on the crystal's structure and ground state.", "In a wide-gap oxide of Ti, V, Nb, Ta, Mo or W, the gap in r²SCAN is typically 0 to 15% below the measured edge of absorption, by our tests."], "values": {"binding_energy_from_the_valence_band_top_eV": 527.9, "binding_energy_shift_eV": -2.1, "initial_state_part_eV": -3.59, "screening_part_eV": 1.49, "binding_energy_from_the_valence_band_top_by_site_eV": {"O1": 527.89, "O2": 527.91}, "binding_energy_shift_by_site_eV": {"O1": -2.11, "O2": -2.09}, "initial_state_part_by_site_eV": {"O1": -3.58, "O2": -3.6}, "screening_part_by_site_eV": {"O1": 1.47, "O2": 1.51}, "counted_from": "the valence band's top", "reference_counted_from": "the Fermi level"}, "structure": {"cell": {"a": 4.842, "b": 5.799, "c": 5.168, "beta": 91.31}, "sites": [["In", "2e", 0, 0.1771, 0.25], ["Ta", "2f", 0.5, 0.6732, 0.25], ["O", "4g", 0.2404, 0.1202, 0.5993], ["O", "4g", 0.2856, 0.397, 0.0633]], "relaxed_in": "r²SCAN", "starting_structure": "a measured one from the Crystallography Open Database"}, "ground_state": {"method": "r²SCAN", "program": "our DFT code", "energy_above_hull_meV_per_atom": 0, "magnetic_order": "none"}, "run_times": {"this_property": ["Our DFT code, r²SCAN DFPT permittivity and Born charges with their ground state (12 atoms, 72 k-points, further k-points of its own for the field's response): 11 s on 16 vCPUs (Intel Xeon).", "pydefect, image-charge correction: 2 s on 4 vCPUs (Intel Xeon).", "Its runs, timed or not, include those on its reference."]}}